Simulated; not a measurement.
{"formula": "Ca3Cu2Zn2Si4", "space_group": "Immm", "property": "orbital make-up of the electronic states", "method": {"name": "r²SCAN, with Löwdin's projections of the states", "program": "our DFT code", "known_error": "In our tests on 61 crystals, our DFT code and VASP agreed within 0.05 eV on a centre and 1 point on a share nine times in ten, but another choice of orbitals often changes a share by 10 to 60% of itself, and typically moves a centre by 0.1 eV, or by 0.3 for an early metal's d and 0.7 for a metal's p."}, "notes": ["Our DFT code projects the states on free atoms' orbitals, made orthogonal by Löwdin's method, and our own script averages over energy, so counts and shares are approximate.", "A shell's centre is the mean energy of the middle 80% of its filled states, over all its element's atoms, and its marks are the means around their 10% and 90% points. Its count includes its share of the bonds, so a formally empty shell has one too.", "In our tests against measurement (in arXiv:1505.05245 and arXiv:2007.11150), r²SCAN put the d states of Zn and Cd 1.6 to 3.2 eV too high.", "Energies are from the Fermi level, and states are counted down to −12 eV, or −17 for Zn 3d and Si 3p. A shell may have gaps between its marks, so its centre is a mean and needn't be a level. Weight in a distant band can pull a mark far out, and the centre too.", "Densities of states are of both spins, and are converged to about 5%, except beside narrow peaks and in dips. Those at the Fermi level are averaged over about 0.1 eV, so beside a steep edge they take in its tail.", "The rest of the states lies in shells that aren't named, such as most elements' outer s, or in no orbital, as between the atoms. Most metals' empty p shells aren't projected on, so their neighbours' counts and shares take in part of that weight.", "The empty d shell of Ca is projected on for the shares, and not for the counts.", "The d shell of Ca is wide enough to take in part of the neighbours' states, so its weight at the Fermi level can be too high."], "values": {"filled_shells": {"Cu 3d": {"electrons_per_atom": 9.7, "centre_eV": -3.43, "lower_mark_eV": -4.3, "upper_mark_eV": -2.3}, "Zn 3d": {"electrons_per_atom": 9.9, "centre_eV": -7.63, "lower_mark_eV": -8.0, "upper_mark_eV": -7.3}, "Si 3p": {"electrons_per_atom": 3.8, "centre_eV": -2.7, "lower_mark_eV": -5.9, "upper_mark_eV": -0.6}}, "states_at_the_fermi_level_per_eV_per_atom": 0.36, "mean_states_per_eV_per_atom_in_ranges_from_the_fermi_level": {"−1.5 to 0 eV": 0.45, "−0.3 to 0 eV": 0.42, "0 to 0.3 eV": 0.32, "0 to 1.5 eV": 0.27}, "shares_at_the_fermi_level_percent": {"Si 3p": 43, "Ca 3d": 28, "Cu 3d": 8, "Zn 3d": 1, "the rest": 21}, "states_at_the_fermi_level_per_eV_per_atom_of_its_element": {"Ca 3d": 0.37, "Cu 3d": 0.15, "Zn 3d": 0.012, "Si 3p": 0.43}}, "structure": {"cell": {"a": 4.143, "b": 4.114, "c": 24.169}, "sites": [["Ca", "2a", 0, 0, 0], ["Ca", "4j", 0.5, 0, 0.3475], ["Cu", "4i", 0, 0, 0.2506], ["Zn", "4j", 0.5, 0, 0.0983], ["Si", "4i", 0, 0, 0.4512], ["Si", "4j", 0.5, 0, 0.198]], "relaxed_in": "r²SCAN", "starting_structure": "a calculated one from the Open Quantum Materials Database"}, "ground_state": {"method": "r²SCAN", "program": "our DFT code", "energy_above_hull_meV_per_atom": 42, "magnetic_order": "none"}, "notes_on_the_results": {"notes": ["Within 1.5 eV of the Fermi level the density of states, per eV and atom and averaged over about 0.1 eV, is highest (0.55) at −1.05 eV. Within 1.5 eV of the Fermi level it is lowest (0.23) at +0.55 eV."]}, "run_times": {"this_property": ["Our DFT code, r²SCAN single point with density of states, 2 runs (11 atoms, 9×9×9 k-mesh, 16×16×16 k-mesh for the density of states): 75 to 88 s each on 16 vCPUs (Intel Xeon).", "Of these, the runs added for the analysis of the shells (methods run: r²SCAN) used 20 vCPU-minutes.", "Of these, the runs added for the analysis of the Fermi level (methods run: r²SCAN) used 23 vCPU-minutes.", "A calculation may also rest on runs that weren't added for it."]}}